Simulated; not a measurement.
{"film": "phosphosilicate glass with one P to eight Si", "gas": "O₂", "method": "Plane-wave PAW DFT in VASP 6.6.1, at Γ, in fixed periodic cells with one neutral molecule or atom of the gas. The learned potential PET-MAD-S 1.6, with D3, proposed the sites and paths, and chose the optimiser's steps. It knows no spin, so it was shown N₂ in place of O₂. The search can therefore miss places where O₂ takes an electron from the film or reacts with it. Any structure here was then relaxed on r²SCAN+rVV10's own forces, with a cutoff of 400 eV and VASP's standard PAW datasets for most non-metals. Those settings also gave the vibrations, and leave multiple bonds such as N₂'s about 1% too long. Energies are single points at those structures, with more accurate datasets and a cutoff of 600 eV, in r²SCAN+rVV10, rev-vdW-DF2, PBE0-D3(BJ) and r²SCAN. The last lacks long-range dispersion, and any of them may prefer another site or path than the first's. O₂ is held in its triplet. Energies have no zero-point or thermal term, unless they say so.", "cells": "The film is modelled by 5 periodic cells, with no surface, which were chosen from 12 for a low energy and a wide gap. Each was built from chosen groups, with no dangling bond, by Wooten, Winer and Weaire's bond switching on our own rough springs, at a chosen 2.2 g/cm³, so its chemistry is assumed, and a deposited film has more defects. The learned potential PET-MAD-S 1.6 then relaxed each, with or without a brief anneal, and kept whichever of 50 or more local disturbances lowered it, and r²SCAN+rVV10 relaxed it to zero stress. This case tried 5 of them, with their atoms relaxed again in VASP.", "check_against_measurements": "This case has no verdict of its own. r²SCAN+rVV10's medians, with zero-point energy, were compared with measurements by marks that were set beforehand. For He, Ne, H₂, O₂, Ar and N₂ in plain, melt-quenched amorphous SiO₂ they're 0.07 eV from silica glass's heats of solution on average, and five bind too strongly. That passes the mark of 0.1 eV, but is 64% of their mean size, so it shows little more than that they're small. SiO₂ of ordinary density that was built by bond switching does the same.", "known_errors": "These are in r²SCAN+rVV10, with percentages of the values' mean size. A case's cells scatter by 0.12 eV (33%) on average, as a standard deviation, so a median of five is itself rough. In cells of 22 films, nearly all of light elements, eight k-points, relaxing at the final settings, or single points in a second code (our DFT code) each moved the value by at most 0.006 eV (under 2%) on average, as did eight copies of the cell with one molecule, in the learned potential. A harder search from another seed found a site more than 0.05 eV lower in 1 of 30 cells, by 0.38 eV (57% of that one).", "film_alone": {"atoms_in_a_cell": {"Si": 32, "P": 4, "O": 74}, "density_g_per_cm3": 2.31, "median_gap_at_Γ_eV": {"r²SCAN+rVV10": 5.77, "rev-vdW-DF2": 5.05, "PBE0-D3(BJ)": 7.79, "r²SCAN": 5.9}}, "definitions": "A cell's energy of solution is that of moving one molecule or atom from the vacuum to the lowest site found in that cell, and is negative where it binds. The gas has to stay whole, with no new covalent bond, though it may bind to a metal's ion, and H₂O, NH₃, HF and H₂ to any cation. The potential relaxed it from dozens of starts in each cell, and r²SCAN+rVV10 from the lowest few of those. A real film also has rare sites that cells so small lack, which could hold the first of a gas more tightly. The gas's vibrations are harmonic, with the film held. One whose force constant is negative or under 0.05 eV/Å² is listed as soft, and is raised to that wherever it's used. The film's strain energy is that of its atoms as they stand, with the gas taken away, minus the relaxed film's. Two of the film's atoms count as bonded up to 0.33 Å beyond their covalent radii's sum, but not a metal to a metal, Si or Ge, nor two cations that only share an edge. A bond is listed as broken or made only if their distance also changes by more than 0.5 Å.", "cells_with_a_value": 5, "free_gas_in_r²SCAN+rVV10": {"bonds_Å": [1.224], "wavenumbers_per_cm": [1640]}, "median_energy_of_solution_eV": {"r²SCAN+rVV10": -0.3, "rev-vdW-DF2": -0.26, "PBE0-D3(BJ)": -0.22, "r²SCAN": -0.1}, "methods_with_dispersion_agree": {"on_the_sign": true, "spread_eV": 0.08, "as_a_percent_of_r²SCAN+rVV10's": 27}, "r²SCAN+rVV10's_median_with_the_gas's_zero-point_energy_eV": -0.28, "by_cell": {"cell 1": {"energy_above_the_free_gas_eV": {"r²SCAN+rVV10": -0.31, "rev-vdW-DF2": -0.26, "PBE0-D3(BJ)": -0.22, "r²SCAN": -0.1}, "r²SCAN+rVV10": {"zero-point_energy_above_the_free_gas's_eV": 0.02, "gas's_wavenumbers_per_cm": [40, 70, 70, 80, 80, 1630], "gas's_bonds_Å": [1.225], "nearest_contacts_Å": "O···O 3.09, O···O 3.13, O···O 3.13, O···O 3.16, O···O 3.17, O···O 3.18", "gas's_Bader_charge": -0.02, "gas's_share_of_its_free_spin": 0.99, "from_its_centre_to_the_untouched_film's_nearest_atom_Å": 3.09, "film's_largest_move_Å": "O 0.03", "film's_strain_energy_eV": 0.0, "film's_bonds_changed": "none", "gas's_atoms_from_its_centre_Å": "O 0.48 -0.15 0.35; O -0.48 0.15 -0.35", "film's_atoms_within_4_Å_of_that_centre": "O 0.38 2.98 0.76; O -1.73 -1.98 1.72; O 2.14 -0.97 -2.17; O -0.13 -3.42 0.20; O -0.01 -0.31 -3.42; Si -0.47 -3.01 1.73; O 0.82 -2.36 2.49; O -1.72 3.05 -0.81; Si -0.27 3.65 -0.56; O 0.60 3.21 -1.82; O -3.52 1.29 0.01; Si 1.59 -0.07 -3.40; O 3.88 -0.31 -0.34"}}, "cell 2": {"energy_above_the_free_gas_eV": {"r²SCAN+rVV10": -0.3, "rev-vdW-DF2": -0.27, "PBE0-D3(BJ)": -0.24, "r²SCAN": -0.1}, "r²SCAN+rVV10": {"zero-point_energy_above_the_free_gas's_eV": 0.02, "gas's_wavenumbers_per_cm": ["soft", 40, 50, 60, 80, 1630], "gas's_bonds_Å": [1.225], "nearest_contacts_Å": "O···O 3.20, O···O 3.21, O···O 3.22, O···O 3.22, O···O 3.27, O···O 3.30", "gas's_Bader_charge": -0.01, "gas's_share_of_its_free_spin": 1.0, "from_its_centre_to_the_untouched_film's_nearest_atom_Å": 3.27, "film's_largest_move_Å": "O 0.01", "film's_strain_energy_eV": 0.0, "film's_bonds_changed": "none", "gas's_atoms_from_its_centre_Å": "O 0.04 -0.27 0.55; O -0.04 0.27 -0.55", "film's_atoms_within_4_Å_of_that_centre": "O -2.96 1.38 0.25; O 3.09 0.15 -1.25; O 0.23 -2.20 -2.71; O -1.61 -2.96 -0.97; O 2.33 1.44 2.22; O 2.92 -2.06 0.32; O -1.93 -2.63 1.66; O -1.84 2.60 -1.85; O 0.39 -2.44 2.88; Si -3.12 1.78 -1.32; Si 3.44 -1.42 -1.07"}}, "cell 3": {"energy_above_the_free_gas_eV": {"r²SCAN+rVV10": -0.35, "rev-vdW-DF2": -0.32, "PBE0-D3(BJ)": -0.27, "r²SCAN": -0.13}, "r²SCAN+rVV10": {"zero-point_energy_above_the_free_gas's_eV": 0.02, "gas's_wavenumbers_per_cm": [40, 50, 60, 70, 90, 1630], "gas's_bonds_Å": [1.225], "nearest_contacts_Å": "O···O 3.22, O···O 3.22, O···O 3.33, O···O 3.35, O···O 3.36, O···O 3.37", "gas's_Bader_charge": -0.01, "gas's_share_of_its_free_spin": 0.99, "from_its_centre_to_the_untouched_film's_nearest_atom_Å": 3.21, "film's_largest_move_Å": "O 0.03", "film's_strain_energy_eV": 0.0, "film's_bonds_changed": "none", "gas's_atoms_from_its_centre_Å": "O -0.56 -0.03 0.25; O 0.56 0.03 -0.25", "film's_atoms_within_4_Å_of_that_centre": "O -0.71 3.08 -0.56; O -1.01 -2.89 -1.15; O 0.34 -3.18 0.88; O 1.04 2.17 2.30; O 1.49 -0.25 3.01; O -1.14 1.89 -2.78; O 1.40 -3.05 -1.30; Si 2.22 1.17 2.76; O -1.17 -0.22 3.54; O -0.18 -0.44 -3.72; P 0.21 -3.71 -0.58; O -2.91 2.39 0.90; O -3.92 0.08 -0.06; O 3.06 -1.28 -2.09; Si 0.28 -0.92 3.84; O 3.41 1.20 1.66"}}, "cell 4": {"energy_above_the_free_gas_eV": {"r²SCAN+rVV10": -0.28, "rev-vdW-DF2": -0.17, "PBE0-D3(BJ)": -0.14, "r²SCAN": -0.04}, "r²SCAN+rVV10": {"zero-point_energy_above_the_free_gas's_eV": 0.03, "gas's_wavenumbers_per_cm": [50, 80, 110, 130, 160, 1640], "gas's_bonds_Å": [1.222], "nearest_contacts_Å": "O···O 2.78, O···O 2.95, O···O 2.98, O···O 2.99, O···O 3.13, O···O 3.16", "gas's_Bader_charge": -0.02, "gas's_share_of_its_free_spin": 0.99, "from_its_centre_to_the_untouched_film's_nearest_atom_Å": 2.73, "film's_largest_move_Å": "O 0.09", "film's_strain_energy_eV": 0.01, "film's_bonds_changed": "none", "gas's_atoms_from_its_centre_Å": "O -0.10 -0.33 0.51; O 0.10 0.33 -0.51", "film's_atoms_within_4_Å_of_that_centre": "O -2.22 1.69 0.16; O 0.69 -2.42 -1.48; O 2.93 0.14 0.46; O -0.10 2.43 2.09; O 2.45 -0.57 -2.05; O -3.20 -0.69 0.36; O 1.82 0.86 2.72; P 0.46 1.56 3.12; Si 0.21 -3.54 -0.45; O 0.87 -3.32 1.02; O -0.48 0.41 3.57; O -1.39 -3.36 -0.29; Si 3.02 1.20 1.65; Si 1.76 -1.94 -2.57; Si -2.03 2.95 -0.85; Si 3.56 -0.34 -0.92; Si -3.60 0.86 0.18; O -0.86 0.19 -3.68; O -1.94 2.37 -2.37; O -0.76 3.88 -0.55"}}, "cell 5": {"energy_above_the_free_gas_eV": {"r²SCAN+rVV10": -0.28, "rev-vdW-DF2": -0.23, "PBE0-D3(BJ)": -0.18, "r²SCAN": -0.06}, "r²SCAN+rVV10": {"zero-point_energy_above_the_free_gas's_eV": 0.02, "gas's_wavenumbers_per_cm": ["soft", 60, 60, 90, 130, 1630], "gas's_bonds_Å": [1.225], "nearest_contacts_Å": "O···O 2.89, O···O 2.95, O···O 3.02, O···O 3.13, O···O 3.20, O···O 3.23", "gas's_Bader_charge": -0.01, "gas's_share_of_its_free_spin": 0.99, "from_its_centre_to_the_untouched_film's_nearest_atom_Å": 2.97, "film's_largest_move_Å": "O 0.24", "film's_strain_energy_eV": 0.0, "film's_bonds_changed": "none", "gas's_atoms_from_its_centre_Å": "O -0.46 0.27 0.29; O 0.46 -0.27 -0.29", "film's_atoms_within_4_Å_of_that_centre": "O -1.48 1.56 -2.08; O -1.00 -2.50 1.36; O -0.12 -0.92 2.97; O 1.58 2.62 1.03; O 1.13 1.98 -2.37; O 3.24 0.57 1.13; O -1.96 -2.74 -0.91; P -0.16 -2.46 2.67; Si -0.30 1.86 -3.14; Si 3.04 2.08 0.61; O 1.38 -2.83 -2.13; O -3.11 2.28 -0.03; O -0.91 -2.05 -3.17; Si -2.98 2.03 -1.64; O 3.15 2.25 -0.99"}}}, "run_times": ["r²SCAN+rVV10 relaxation and vibrations of the free gas, in VASP (2 atoms): 442 s on 16 vCPUs (AMD EPYC).", "single points in r²SCAN+rVV10, then rev-vdW-DF2, then r²SCAN, then PBE0-D3(BJ), in VASP, 16 runs (2 to 112 atoms): 340 to 3,102 s each on 16 vCPUs (AMD EPYC, Intel Xeon).", "r²SCAN+rVV10 relaxation of the film alone, in VASP, 10 runs (110 atoms): 235 to 4,207 s each on 16 vCPUs (AMD EPYC, Intel Xeon).", "the search for sites and paths with the learned potential PET-MAD-S 1.6, 5 runs (112 atoms): 3,564 to 6,882 s each on 16 vCPUs (AMD EPYC).", "r²SCAN+rVV10 relaxation of the gas at a site, in VASP, 18 runs (112 atoms): 309 to 1,528 s each on 16 vCPUs (AMD EPYC, Intel Xeon).", "r²SCAN+rVV10 search for the saddle at a top, in VASP, 13 runs (112 atoms): 688 to 1,798 s each on 16 vCPUs (AMD EPYC, Intel Xeon).", "r²SCAN+rVV10 relaxations from both sides of the highest top, in VASP, 5 runs (112 atoms): 2,580 to 4,187 s each on 16 vCPUs (AMD EPYC).", "single points in r²SCAN+rVV10, in VASP, 10 runs (110 atoms): 172 to 721 s each on 16 vCPUs (AMD EPYC, Intel Xeon).", "r²SCAN+rVV10 vibrations of the gas in the held film, in VASP, 10 runs (112 atoms): 1,066 to 2,309 s each on 16 vCPUs (AMD EPYC, Intel Xeon)."]}